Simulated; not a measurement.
{"formula": "CoMnWO6", "space_group": "P-31c", "property": "orbital make-up of the electronic states", "method": {"name": "r²SCAN+U (U = 2.3 eV on Co, 1.7 eV on Mn and 3 eV on W), with Löwdin's projections of the states", "program": "our DFT code", "known_error": "In our tests on eleven compounds of Cr to Ni, VASP's U, which acts on other orbitals than our DFT code's, gave the d states 1 to 9 points more of the valence edge, in one made the lowest empty state another band's, and moved the d states' centre up by up to 0.4 eV and the anion's p down by up to 0.6 in the five where those were compared, while another choice of orbitals often changes a share by 10 to 60% of itself."}, "notes": ["Our DFT code projects the states on free atoms' orbitals, made orthogonal by Löwdin's method, and our own script averages over energy, so counts and shares are approximate.", "A shell's centre is the mean energy of the middle 80% of its filled states, over all its element's atoms, and its marks are the means around their 10% and 90% points. Its count includes its share of the bonds, so a formally empty shell has one too.", "What a shell has below the lowest energy that is counted, as in the 2s bands of N, O and F, is left out, so its count can be short.", "Energies are from the valence-band top, and states are counted down to −12 eV. A shell may have gaps between its marks, so its centre is a mean and needn't be a level. Weight in a distant band can pull a mark far out, and the centre too.", "The U lowers the filled states of the shell that it acts on and raises the empty ones, so these figures depend on its size.", "The shares of the highest filled and the lowest empty state are means over any states that are degenerate with them. Those within 0.3 eV can differ, since a flatter band nearby can outweigh that state.", "The rest of the states lies in shells that aren't named, such as most elements' outer s, or in no orbital, as between the atoms. Most metals' empty p shells aren't projected on, so their neighbours' counts and shares take in part of that weight.", "These states are calculated without spin–orbit coupling, which would split W 5d.", "The remaining notes are on the crystal's structure and ground state.", "In our tests on oxides, the gap in r²SCAN with a U missed measured ones by 0.5 eV on average, and was about as often too wide as too narrow.", "r²SCAN+U can choose the wrong magnetic order, or give one to a crystal that really has none."], "caution": "The crystal's structure or ground state is in some doubt; see the notes after the results.", "structure": {"cell": {"a": 4.955, "c": 8.915}, "sites": [["Co", "2b", 0, 0, 0], ["Mn", "2c", "1/3", "2/3", 0.25], ["W", "2d", "2/3", "1/3", 0.25], ["O", "12i", 0.0028, 0.3563, 0.1338]], "relaxed_in": "r²SCAN+U (U = 2.3 eV on Co, 1.7 eV on Mn and 3 eV on W)", "starting_structure": "a calculated one from the Alexandria database"}, "values": {"filled_shells": {"Co 3d": {"electrons_per_atom": 7.1, "centre_eV": -2.55, "lower_mark_eV": -5.3, "upper_mark_eV": -0.4}, "Mn 3d": {"electrons_per_atom": 4.8, "centre_eV": -4.27, "lower_mark_eV": -6.4, "upper_mark_eV": -1.6}, "W 5d": {"electrons_per_atom": 2.9, "centre_eV": -4.97, "lower_mark_eV": -6.4, "upper_mark_eV": -2.2}, "O 2p": {"electrons_per_atom": 4.9, "centre_eV": -3.33, "lower_mark_eV": -6.0, "upper_mark_eV": -1.0}}, "shares_within_0.3_eV_of_the_valence_band_top_percent": {"Co 3d": 50, "O 2p": 44, "Mn 3d": 4, "W 5d": 1, "the rest": 1}, "shares_within_0.3_eV_of_the_conduction_band_bottom_percent": {"Mn 3d": 42, "O 2p": 32, "W 5d": 14, "Co 3d": 5, "the rest": 6}, "shares_of_the_highest_filled_state_percent": {"O 2p": 49, "Co 3d": 48, "Mn 3d": 2, "the rest": 1}, "shares_of_the_lowest_empty_state_percent": {"Mn 3d": 41, "O 2p": 25, "W 5d": 23, "Co 3d": 1, "the rest": 11}}, "ground_state": {"method": "r²SCAN+U", "program": "our DFT code", "energy_above_hull_meV_per_atom": 59, "magnetic_order": "ferrimagnetic"}, "notes_on_the_results": {"notes": ["The remaining notes are on the crystal's structure and ground state.", "The electrons with a U may settle in several states, and this is the lowest that a search found in this cell."]}, "run_times": {"this_property": ["Our DFT code, r²SCAN+U single point with density of states (18 atoms, 108 k-points, 1,183-point k-mesh for the density of states, spin-polarised): 40 s on 16 vCPUs (AMD EPYC)."]}}